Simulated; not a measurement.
{"formula": "Na2BaPbCl6", "space_group": "R3", "property": "effective masses", "method": {"name": "r²SCAN+rVV10 without spin–orbit coupling or phonons, as the bare bands' conductivity masses, averaged over each edge's carriers at 300 K", "program": "The DFT code and BoltzTraP2 26.3.1"}, "notes": ["A carrier's mass is the harmonic mean over directions.", "The distance to the next band is the least at one k-point, among the states within 0.1 eV of the edge.", "Spin–orbit coupling on its heavy atoms can change the masses markedly.", "Coordinates of k are in the reciprocal axes of the conventional cell.", "The remaining notes are on the crystal's structure and ground state.", "Without spin–orbit coupling, the gap in r²SCAN+rVV10 of a halide of Tl or Pb is typically about 10% too narrow.", "With spin–orbit coupling a gap in r²SCAN+rVV10 is usually too narrow, so it needn't be nearer the real one than the gap without."], "caution": "Some of these results are doubtful; see the notes after them.", "values": {"electron_mass_mₑ": 1.1, "electron_masses_by_direction_mₑ": {"in the ab plane": 1.3, "along c": 0.88}, "electron_density_of_states_mass_mₑ": 1.1, "effective_density_of_conduction_states_at_300_K_per_cm3": 2.8e+19, "conduction_bottom_at": "zone-boundary point k = (0, 0, 1.5)", "distance_to_the_next_conduction_band_eV": 0.82, "hole_mass_mₑ": 6.5, "hole_masses_by_direction_mₑ": {"in the ab plane": 5.3, "along c": 12}, "hole_density_of_states_mass_mₑ": 12, "effective_density_of_valence_states_at_300_K_per_cm3": 1.1e+21, "valence_top_at": "near k = (0.17, 0.11, 0.06)", "distance_to_the_next_valence_band_eV": 0.56}, "structure": {"cell": {"a": 7.298, "c": 18.376}, "sites": [["Na", "3a", 0, 0, 0], ["Na", "3a", 0, 0, 0.494], ["Ba", "3a", 0, 0, 0.2146], ["Pb", "3a", 0, 0, 0.7033], ["Cl", "9b", 0.0338, 0.3159, 0.0925], ["Cl", "9b", 0.0232, 0.6128, 0.2617]], "relaxed_in": "r²SCAN+rVV10", "starting_structure": "a calculated one from the Alexandria database"}, "ground_state": {"method": "r²SCAN+rVV10", "program": "dft", "energy_above_hull_meV_per_atom": 64, "magnetic_order": "none"}, "notes_on_the_results": {"on_the_method": {"known_error": "We have no test on bands as narrow as its holes', whose masses depend strongly on the functional, and whose real carriers often hop as small polarons."}}, "run_times": {"this_property": ["r²SCAN+rVV10 single point with band energies, 2 runs (10 atoms, 50 k-points): 11 s (bands at 1 k-point) and 22 s (bands at 40 k-points) on 4 vCPUs (Intel Xeon).", "r²SCAN+rVV10 single point with band energies, 4 runs (10 atoms, 50 k-points): from 13 s (bands at 100 k-points) to 34 s (bands at 282 k-points) on 16 vCPUs (Intel Xeon), summing to 95 s.", "BoltzTraP2, band interpolation and Boltzmann transport (10 atoms, 2 bands, 382 irreducible k-points): 4 s on 4 vCPUs (AMD EPYC).", "Together these used 28 vCPU-minutes."]}}